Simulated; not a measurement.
{"formula": "MgS", "space_group": "Fm-3m", "property": "relaxed structure and ground state", "method": {"name": "r²SCAN", "program": "ABINIT 10.8.3", "in_general": "The crystal is relaxed with density functional theory in ABINIT, a plane-wave PAW code, using r²SCAN, a meta-GGA functional, with spin. DFT starts from a learned potential's guess (PET-MAD or PET-OMat) where that lies near the starting structure, and from the starting structure too where the guess goes far. A few collinear magnetic orders are tried wherever a moment survives, and the relaxation keeps the starting symmetry unless such an order lowers it. All this is at 0 K, for perfectly ordered crystals, without zero-point energy, spin–orbit coupling, a Hubbard U or long-range dispersion forces. ABINIT's PAW files are the JTH set, which was made with PBE."}, "structure": {"cell": {"a": 5.208}, "sites": [["Mg", "4a", 0, 0, 0], ["S", "4b", 0.5, 0.5, 0.5]], "relaxed_in": "r²SCAN", "starting_structure": "a measured one from the Crystallography Open Database", "before_relaxation": {"space_group": "Fm-3m", "cell": {"a": 5.203}, "sites": [["Mg", "4a", 0, 0, 0], ["S", "4b", 0.5, 0.5, 0.5]]}}, "values": {"volume_Å3_per_atom": 17.66, "density_g_per_cm3": 2.65, "formation_energy_eV_per_atom": -1.686, "band_gap_eV": 3.48, "least_direct_gap_eV": 4.61, "magnetic_order": "none"}, "measured": ["Measured at an unlisted temperature: a = 5.203 Å (Wyckoff, Crystal Structures, volume 1, 1963; COD 9008672). The relaxed volume is 0.3% larger."], "notes_on_the_results": {"notes": ["Relaxed MgS: space group Fm-3m, 2 atoms in the primitive cell, 17.66 Å³ per atom, 2.65 g/cm³", "Neighbours: Mg has 6 S at 2.60 Å [MgS₆ octahedron]. S has 6 Mg at 2.60 Å. The shortest Mg–Mg distance is 3.68 Å.", "Formation energy: −1.686 eV per atom, from hcp Mg (space group P6_3/mmc) and orthorhombic S₈ (space group Fddd).", "Magnetism: no moments survive from a start with parallel spins.", "Band gap (r²SCAN): 3.48 eV, indirect, from Γ to X. The least direct gap is 4.61 eV, at Γ."]}, "run_times": {"this_calculation": ["ABINIT, r²SCAN single point, 2 runs (2 atoms): 19 s (5×5×5 k-mesh, spin-polarised, light settings) and 27 s (8×8×8 k-mesh) on 16 vCPUs.", "The learned potential PET-OMat, finite-difference Hessian to precondition DFT's relaxation (2 atoms): 9 s on 4 vCPUs (AMD EPYC).", "ABINIT, r²SCAN relaxation (2 atoms, 5×5×5 k-mesh, 3 steps): 47 s on 16 vCPUs (AMD EPYC).", "ABINIT, r²SCAN single point with band energies (2 atoms, 6×6×6 k-mesh, bands at 97 k-points): 44 s on 16 vCPUs (AMD EPYC).", "Together these used 37 vCPU-minutes."]}}